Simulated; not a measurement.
{"formula": "Ba5MnN5", "space_group": "C2/m", "property": "relaxed structure and formation energy", "method": {"name": "r²SCAN", "program": "dft", "known_error": "On compounds other than oxides and halides in our tests, it missed measured formation enthalpies by 0.06 eV per atom and volumes by 1.6% on average. Its competing phases and elements may have used any of our builds. Put on one zero, their energies agreed within 0.13 meV per atom in nine of ten, but about one magnetic run in fifty ended in another state."}, "notes": ["A learned potential took the relaxation's first steps, and DFT finished it. No distortion of lower symmetry was looked for, except any that an order of spins or orbitals brings, so the crystal may be unstable against one.", "The hull is built from a list of measured and predicted phases of these elements, in the same method. Most of those were relaxed by a learned potential and then loosely by DFT, which in a few left the potential's cell as it was.", "In our tests the cohesive energies of 22 transition metals missed by 0.4 eV per atom on average, and a compound carries its elements' errors in proportion.", "A label such as Ba1 counts that element's sites, in the structure's order.", "The formation energy is relative to bcc Ba, antiferromagnetic δ-Mn (lower in r²SCAN than its usual form) and N₂ molecules.", "Our list of phases has no other structure of this formula, so none was compared.", "Its gap is called direct or indirect in the zone of the magnetic cell, which is twice as large as the crystal's primitive cell and folds its bands.", "r²SCAN can choose the wrong magnetic order, or give one to a crystal that really has none."], "caution": "Some of these results are doubtful; see the notes after them.", "structure": {"cell": {"a": 10.51, "b": 11.713, "c": 9.437, "beta": 111.1}, "sites": [["Ba", "4i", 0.0757, 0, 0.2026], ["Ba", "4i", 0.3345, 0, 0.0086], ["Ba", "4i", 0.3875, 0, 0.6145], ["Ba", "8j", 0.1724, 0.2645, 0.7584], ["Mn", "4g", 0, 0.2428, 0], ["N", "4i", 0.3508, 0, 0.3113], ["N", "8j", 0.0602, 0.3264, 0.1606], ["N", "8j", 0.1293, 0.153, 0.9935]], "relaxed_in": "r²SCAN", "before_relaxation": {"source": "a guess, made by putting other elements into another crystal's structure, and relaxing or resizing it with learned potentials", "space_group": "C2/m", "cell": {"a": 10.543, "b": 11.732, "c": 9.47, "beta": 111.03}, "sites": [["Ba", "4i", 0.0813, 0, 0.2004], ["Ba", "4i", 0.3341, 0, 0.0068], ["Ba", "4i", 0.3909, 0, 0.6181], ["Ba", "8j", 0.1706, 0.2633, 0.7608], ["Mn", "4g", 0, 0.243, 0], ["N", "4i", 0.3509, 0, 0.3092], ["N", "8j", 0.059, 0.3275, 0.1607], ["N", "8j", 0.1295, 0.1532, 0.9926]]}}, "values": {"formation_energy_eV_per_atom": -0.802, "energy_above_hull_meV_per_atom": 0, "cohesive_energy_eV_per_atom": 4.2, "band_gap_eV": 0.13, "gap_is_direct": true, "least_direct_gap_eV": 0.13, "density_g_per_cm3": 4.97, "volume_Å3_per_atom": 24.63, "magnetic_order": "antiferromagnetic", "kind_of_order_is_decided_in_this_method": true, "net_moment_μB_per_formula_unit": 0.0, "dimensions_of_bonding": 3, "is_polar": false, "nearest_neighbours_Å": {"Mn–N": 1.72, "Ba–N": 2.58}, "neighbours": {"Ba1": "5 N (1 at 2.70, 2 at 2.87 and 2 at 2.90 Å)", "Ba2": "7 N at 2.77 to 3.06 Å", "Ba3": "4 N (1 at 2.58, 1 at 2.75 and 2 at 2.85 Å) [BaN₄, all to one side, with angles of 84, 91 and 134°]", "Ba4": "5 N at 2.69 to 2.90 Å", "Mn": "4 N (2 at 1.72 and 2 at 1.74 Å) [MnN₄ tetrahedron]", "N1": "6 Ba at 2.58 to 2.83 Å", "N2 and N3": "1 Mn at 1.72 to 1.74 Å and 5 Ba at 2.69 to 3.06 Å"}, "shortest_distances_of_other_pairs_Å": {"Ba–Mn": 3.36, "Ba–Ba": 3.54}, "lowest_mixture_of_other_formulas": [{"formula": "Ba3MnN4", "space_group": "Pbca", "share_of_atoms": 0.606, "formation_energy_eV_per_atom": -0.845, "structure_is_by_analogy": true}, {"formula": "Ba12N7", "space_group": "P2/m", "share_of_atoms": 0.288, "formation_energy_eV_per_atom": -0.624, "structure_is_from": "our own calculations"}, {"formula": "Ba3MnN3", "space_group": "P6_3/m", "share_of_atoms": 0.106, "formation_energy_eV_per_atom": -0.825, "structure_is_from": "the Materials Project"}], "energy_above_that_mixture_meV_per_atom": -22}, "notes_on_the_results": {"notes": ["Through its 4 to 7 N, each Ba shares faces with 1 to 5 Ba, edges with 3 to 4 Ba and 0 to 2 Mn, and corners with 5 to 10 Ba and 0 to 2 Mn. Through its 4 N, Mn shares edges with 8 Ba, and corners with 4 Ba.", "The relaxed crystal is itself among the listed phases, one built by analogy with a form of Ba₅CrN₅.", "Calculated moments can open a gap as narrow as this crystal's in one that is really a metal, as r²SCAN's do in TaSe₂, though a real gap may also be wider."]}, "run_times": {"relaxation_and_ground_state": ["The learned potential PET-OMat, first guess at the structure, which DFT may not use (22 atoms): 11 s on 4 vCPUs (AMD EPYC).", "r²SCAN single point (22 atoms, 18 k-points, spin-polarised): 32 s on 4 vCPUs (Intel Xeon).", "r²SCAN single point, 27 runs: from 12 s (22 atoms, 84 k-points, light settings) to 2.8 min (44 atoms, 120 k-points, spin-polarised) on 16 vCPUs (AMD EPYC), summing to 19 min.", "r²SCAN relaxation, 4 runs (spin-polarised): from 44 s to 60 s (both of those: 44 atoms, 24 k-points, 5 steps) on 16 vCPUs (AMD EPYC), summing to 3.3 min.", "r²SCAN single point with band energies, 3 runs (44 atoms, 120 k-points, spin-polarised): from 3.0 min (bands at 52 k-points) to 4.2 min (bands at 85 k-points) on 16 vCPUs (AMD EPYC), summing to 10 min.", "Together these used 8.7 vCPU-hours."]}}